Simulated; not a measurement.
{"formula": "Tl2O2BrCl", "space_group": "Pmm2", "property": "spin–orbit splittings at the band edges", "method": {"name": "r²SCAN with spin–orbit coupling", "program": "dft", "known_error": "In our tests on 11 semiconductors with no atom heavier than tellurium, r²SCAN's split-off energies were typically 5% under the measured ones (in Carrier and Wei, arXiv:cond-mat/0403409), while its gaps are usually too narrow, and its spin splittings have had only one test against measurement (Sakano et al., arXiv:1205.3005)."}, "notes": ["The bands, and so the gap, were made self-consistent with spin–orbit coupling, with no atom moved.", "Coordinates of k are in the reciprocal axes of the conventional cell."], "caution": "The crystal's structure or ground state is in some doubt; see the notes after the results.", "structure": {"cell": {"a": 3.731, "b": 4.181, "c": 8.426}, "sites": [["Tl", "1a", 0, 0, 0], ["Tl", "1d", 0.5, 0.5, 0.2537], ["Br", "1b", 0, 0.5, 0.4895], ["Cl", "1c", 0.5, 0, 0.7819], ["O", "1b", 0, 0.5, 0.0844], ["O", "1c", 0.5, 0, 0.1668]], "relaxed_in": "r²SCAN+rVV10", "starting_structure": "a calculated one from the Open Quantum Materials Database"}, "values": {"r²SCAN_gap_without_the_coupling_eV": 1.06, "r²SCAN_gap_with_the_coupling_eV": 1.07, "valence_top_at": "zone-boundary point k = (0.5, 0.5, 0)", "conduction_bottom_at": "near k = (0.01, 0, 0)", "valence_spin_splitting_meV": 0, "valence_spin_splitting_coefficient_α_eV_Å": 0.07, "conduction_spin_splitting_meV": 5, "conduction_spin_splitting_coefficient_α_eV_Å": 0.3}, "ground_state": {"method": "r²SCAN+rVV10", "program": "dft", "energy_above_hull_meV_per_atom": 1, "magnetic_order": "none"}, "notes_on_the_results": {"notes": ["Without the coupling, neither edge is a threefold level that lies clear of the other bands, so no split-off energy is given.", "Spins at the valence edge: the band's two branches lie within 1 meV of each other. Near the zone-boundary point k = (0.5, 0.5, 0) they part by 2αk, with a linear coefficient α of 0.07 eV Å along [0 1 0] and next to nothing across it. The spins keep mostly to one axis, along [1 0 0]. Their component along it makes up 95% of their squared length, with each direction of k weighted by its splitting squared. Rashba's pattern makes up 72% of the spins' squared length, with the same weights.", "Spins at the conduction edge: the band's two branches lie 5.3 meV apart. The edge lies 0.009 Å⁻¹ from Γ, where time reversal makes them meet, and 1.2 meV lower than the band there. Near Γ they part by 2αk, with a linear coefficient α of 0.30 eV Å along [1 0 0], 0.20 along [0 1 0], and next to nothing at right angles to both. The spins circle round the point at right angles to k, in Rashba's pattern. Their component along any one axis makes up at most 70% of their squared length, with each direction of k weighted by its splitting squared. Rashba's pattern makes up 96% of the spins' squared length, with the same weights.", "The remaining notes are on the crystal's structure and ground state.", "At its size, the gap in r²SCAN+rVV10 is typically 20 to 40% too narrow, by our tests, and can be under half the real one."]}, "run_times": {"this_property": ["r²SCAN single point, 2 runs (6 atoms): 8 s (294 k-points) and 13 s (64 k-points) on 4 vCPUs.", "r²SCAN single point with band energies, 2 runs (6 atoms, 64 k-points): 8 s (bands at 85 k-points) and 14 s (bands at 9 k-points) on 4 vCPUs.", "r²SCAN+SOC single point with band energies (6 atoms, 64 k-points, with a search for the band edges over many further k-points): 9 s on 16 vCPUs (AMD EPYC).", "Together these used 5.3 vCPU-minutes."]}}